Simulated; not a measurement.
{"material": "amorphous Sb₅₀As₁₉S₃₁", "family": "infrared chalcogenide glasses", "design": {"base": "Sb", "second": "S", "second_percent": 31, "third": "As", "third_percent": 19, "fourth": null, "fourth_percent": 0}, "nominal_atomic_percent": {"As": 19.0, "S": 31.0, "Sb": 50.0}, "method": "A learned potential (a NEP) cooled 6 melts of about 100 atoms (starting temperature 1200 K) at 0.7 K/ps, under 0.3 GPa, and another, PET-MAD, annealed them. r²SCAN+rVV10 then relaxed each glass's atoms and volume at 0 K. The melts were cooled under a load, which was chosen to bring six trial glasses near their measured densities. So fast a quench leaves more disorder than a real glass has, and the composition may really crystallise or unmix. The cells were relaxed in r²SCAN+rVV10 at one k-point, without spin, first by VASP and then more tightly by our DFT code, which moved a cell's atoms by up to 0.90 Å. The density, the neighbours, the spectrum and HSE06's levels are our DFT code's, of the cells as it left them. The moduli, the formation energy and any dielectric constant are VASP's, of the cells as VASP had left them. A cell counts as relaxed if no force is over 0.15 eV/Å. A learned potential proposes how the ions follow a strain or a field, and directions in which it slides are pinned. That can leave one cell's modulus a fifth too high. The moduli are Voigt's averages, an upper bound. Neighbours are counted within 0.4 Å of the sum of their covalent radii but not across four-membered rings, and their means are over the atoms. The mean bond length averages each kind of bond's median. The formation energy is from the elements' crystals and molecules, whose runs had their own cutoff and k-meshes, with no correction. The electrons' responses are plain r²SCAN's. The spectrum is our DFT code's, of independent electrons on a 2×2×2 mesh, with the empty bands raised by HSE06's shift. Tauc's line is fitted where α is 100,000 to 400,000 per cm. The index is at 1550 nm, from that spectrum alone. The index leaves out the defects' absorption, below the Tauc gap or under 0.25 eV in r²SCAN. A nearly gapless cell's index can be a fifth from the others'. In plain r²SCAN the mean gap of the cells is 0.54 eV at Γ, but 0.31 eV on the spectrum's mesh, so a gap at Γ can overstate a cell's band gap.", "check_against_measurements": {"summary": "Against measurements on chalcogenide films and glasses, this method's mean error, and its root-mean-square error in a change, were: density 3% low and 4% (32 cases, and 1 with no value); Young's modulus 14% low and 20% (32 cases); index 7% high and 11% (18 cases); dielectric constant κ 4% high and 24% (8 cases, and 2 with no value); Tauc gap 22% low and 29% (27 cases). Over amorphous materials of all sorts, they were 1% high and 2% for 50 bond lengths, and 1% high and 13% for 53 coordination numbers. Between like materials the Tauc gap did no better than predicting no change. There were too few cases to judge dielectric constant κ. No formation energy or thermal conductivity was compared. The check didn't have our DFT code's relaxation, spectra and levels, so the errors with those are untested.", "properties": {"density": {"bar": "met", "least_change_taken_as_resolved": "10%"}, "Young's modulus": {"bar": "missed, with an error in a change of 20%, against a bar of 13% and 44% for predicting no change", "least_change_taken_as_resolved": "22%"}, "refractive index": {"bar": "missed, with an error in a change of 11%, against a bar of 3.5% and 22% for predicting no change", "least_change_taken_as_resolved": "13%"}, "mean bond length": {"bar": "missed, with an error in a change of 2.7% among films, against a bar of 2% and 22% for predicting no change", "least_change_taken_as_resolved": "4%"}, "mean coordination number": {"bar": "missed, with an error in a change of 13% (15% among films), against a bar of 10% and 69% for predicting no change", "least_change_taken_as_resolved": "17%"}}, "failed": {"Tauc gap, between like materials": "an error in a change of 29%, against a bar of 9% and 24% for predicting no change"}}, "density_g_per_cm3": {"mean": 4.996, "standard_error": 0.027, "cells": 6}, "youngs_modulus_gpa": null, "refractive_index": {"mean": 4.348, "standard_error": 0.055, "cells": 6}, "tauc_gap_ev": {"mean": 0.602, "standard_error": 0.05, "cells": 6}, "mean_coordination": {"mean": 2.79, "standard_error": 0.019, "cells": 6}, "mean_bond_length_angstrom": {"mean": 2.631, "standard_error": 0.004, "cells": 6}, "formation_energy_ev_per_atom": {"mean": -0.029, "standard_error": 0.001, "cells": 6}, "reuss_lower_bound_on_youngs_modulus_gpa": null, "neighbours": {"As": {"As": {"number": 0.912, "median_distance_angstrom": 2.479}, "S": {"number": 0.07, "median_distance_angstrom": 2.274}, "Sb": {"number": 2.123, "median_distance_angstrom": 2.699}}, "S": {"As": {"number": 0.043, "median_distance_angstrom": 2.274}, "Sb": {"number": 2.016, "median_distance_angstrom": 2.493}}, "Sb": {"As": {"number": 0.807, "median_distance_angstrom": 2.699}, "S": {"number": 1.25, "median_distance_angstrom": 2.493}, "Sb": {"number": 1.067, "median_distance_angstrom": 2.919}}}, "spectrum": {"note": "Near and below the gap it includes the defect states that so fast a quench leaves. There one cell's transition can dominate, and so coarse a mesh can exaggerate it. Points that those lowest transitions dominate are left out.", "photon_energy_ev": [0.1, 1.1, 1.6, 2.1, 2.6, 3.1, 3.6], "epsilon_2": [0.0, 6.183, 9.881, 13.353, 15.069, 15.617, 15.383]}, "each_cells_hse06_gap_between_levels_at_gamma_ev": [0.668, 0.737, 0.761, 0.62, 0.88, 0.88], "hse06_shift_of_the_spectrum_ev": 0.27, "each_cells_refractive_index": [4.373, 4.247, 4.366, 4.503, 4.161, 4.503], "notes_on_the_results": {"why_null": "Values of youngs_modulus_gpa and reuss_lower_bound_on_youngs_modulus_gpa that aren't known to be sound are left out.", "remarks": ["Cell 1 gave no response to a field. As VASP had left it, its ε∞ was very uneven or far too large, as a level in the gap can make it, and is left out.", "Cell 2 gave no response to a field. The electrons didn't reach self-consistency.", "Cell 3 gave no response to a field. As VASP had left it, its electrons didn't converge along every axis, and its response is left out.", "Cell 4 gave no response to a field. As VASP had left it, its ε∞ was very uneven or far too large, as a level in the gap can make it, and is left out.", "HSE06's highest filled and lowest empty levels at Γ may be a defect's.", "HSE06's shift is how much further apart it puts the six levels on each side of the gap, on average, than r²SCAN does.", "Tauc's line is fitted to the cells' mean r²SCAN spectrum of independent electrons, raised by HSE06's shift, where α is 100,000 to 400,000 cm⁻¹.", "The cells that have a spectrum have a mean density of 4.996 g/cm³.", "These cells' mean spectrum absorbs at the index's wavelength (α is about 30,000 cm⁻¹), so that figure is the real part."]}, "run_times": ["melt and quench on a learned NEP in LAMMPS, and an anneal on PET-MAD-S 1.6, 6 runs (98 to 102 atoms): 950 to 1,001 s each on 4 vCPUs (AMD EPYC).", "r²SCAN+rVV10 relaxation in our DFT code, 6 runs (98 to 102 atoms): 56 to 189 s each on 8 vCPUs (AMD EPYC, Intel Xeon).", "r²SCAN optical spectrum and HSE06 levels in our DFT code, 6 runs (98 to 102 atoms): 89 to 148 s each on 16 vCPUs (AMD EPYC)."]}